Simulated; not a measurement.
{"material": "HfIr₃ on Si(110)", "family": "metallic compounds on silicon and germanium", "design": {"semiconductor": "Si", "face": "(110)", "contact": "HfIr3"}, "name": "HfIr₃ on Si(110)", "semiconductor": "Si", "semiconductor_face": "(110)", "contact": "HfIr3", "contact_structure": "relaxed from COD 1522740", "contact_space_group": "Pm-3m", "spin": "none, so any magnetic order is left out", "terminating_element": null, "segregated_element": null, "method": "Periodic cells of alternating semiconductor and contact, each with two interfaces and its own orientation of the contact, which takes the strain. The learned potential PET-MAD chose each cell's endings and arrangement. Our DFT code then relaxed all but the semiconductor's middle in r²SCAN (PAW, 480 eV). A barrier joins r²SCAN's Fermi level to the bulk's HSE06 band edges through the electrostatic potential in that middle, with spin–orbit coupling in the valence edge. It and the interface energy are means of the cell's two interfaces. The interface energy is against the bulk semiconductor and the strained contact, whose strain energy is the learned potential's, at the chemical potentials given, which are in the middle of any range that is left free, and against the pure element for any added atoms. That with no reservoir has each cell at the potentials that favour it least, of those that the two crystals allow. A relaxation has settled once its forces are under 0.12 eV/Å and the next step promises under 0.03 eV, or once they are under 0.35 eV/Å and two steps have gained under 0.03 eV.", "check_against_measurements": {"summary": "This method failed its comparison with measurements on such contacts. Against published barriers of 12 compound contacts on Si and Ge, half of them sputtered nitrides and most with one reading, it was 0.30 eV off (root mean square). The difference between two contacts was 0.36 eV off, which is worse than the 0.26 eV of predicting none, and had the right sign in only 7 of 18 pairs that differ by 0.2 eV or more. Three of the nitrides, including the worst miss, had an amorphous layer at the interface, which the calculation lacks, but it fails without them too. SiGe and interface energies are unchecked. So these values are this method's, and aren't known to be a real contact's.", "properties": {}}, "notes": ["every interface is clean and at 0 K; the search lets the outer 3 to 4 Å of each crystal mix, which for a reactive metal can take up most or all of the contact, as that may be only 11 Å thick", "the search is short and can miss the lowest arrangement, and the barriers have no image lowering or band bending", "the k-mesh is shifted to leave out the zone's centre, so states at a band's very edge aren't sampled; a negative barrier means that the Fermi level lies in the band, and its size is rough", "VASP supplied the band edges' small steps from the k-mesh to the true extrema, and the spin–orbit shift"], "caution": "Some of these results are doubtful; see the notes after them.", "electron_barrier_eV": 0.46, "hole_barrier_eV": 0.66, "hse06_band_gap_eV": 1.12, "interface_energy_J_per_m2": -0.26, "interface_energy_with_no_reservoir_J_per_m2": -0.05, "values_are": "means over the cells", "cells_without_a_result": 0, "barrier_standard_error_eV": 0.21, "barrier_standard_error_is": "from these cells' scatter", "chemical_potentials_against_the_elements_eV": {"Si": 0.0, "Hf": -1.7, "Ir": -0.57}, "cells": [{"contact_face": "(110)", "contact_strains_percent": [-2.4, -2.4], "area_angstrom2": 62.8, "formula": "Hf13Ir43Si79", "electron_barrier_eV": 0.67, "hole_barrier_eV": 0.45, "interface_energy_J_per_m2": -0.37, "k_mesh": [4, 4, 1], "largest_force_eV_per_angstrom": 0.077, "relaxation_settled": true, "thickest_mixed_layer_angstrom": 2.9, "contact_atoms": 56, "contact_atoms_over_3.6_angstrom_from_the_semiconductors": 21, "structure_from_the_learned_potential": {"lattice_angstrom": [[3.846, 5.44, 0.0], [-7.693, 5.44, 0.0], [1.623, 2.383, 37.873]], "species": ["Ir", "Ir", "Ir", "Ir", "Ir", "Ir", "Hf", "Hf", "Ir", "Hf", "Ir", "Si", "Ir", "Si", "Ir", "Si", "Si", "Si", "Ir", "Si", "Ir", "Ir", "Ir", "Si", "Ir", "Si", "Si", "Si", "Si", "Si", "Si", "Si", "Si", "Si", "Si", "Si", "Si", "Si", "Si", "Si", "Si", "Si", "Si", "Si", "Si", "Si", "Si", "Si", "Si", "Si", "Si", "Si", "Si", "Si", "Si", "Si", "Si", "Si", "Si", "Si", "Si", "Si", "Si", "Si", "Si", "Si", "Si", "Si", "Si", "Si", "Si", "Si", "Si", "Si", "Si", "Si", "Si", "Si", "Si", "Si", "Si", "Si", "Si", "Si", "Si", "Si", "Si", "Si", "Si", "Si", "Si", "Ir", "Si", "Si", "Hf", "Ir", "Si", "Ir", "Si", "Ir", "Ir", "Ir", "Ir", "Si", "Si", "Ir", "Hf", "Ir", "Ir", "Hf", "Hf", "Ir", "Ir", "Ir", "Ir", "Ir", "Ir", "Hf", "Hf", "Hf", "Ir", "Ir", "Ir", "Ir", "Ir", "Ir", "Ir", "Ir", "Ir", "Hf", "Hf", "Hf", "Ir", "Ir", "Ir"], "cartesian_positions_angstrom": [[1.051, 3.127, -16.03], [-4.109, 9.478, -16.016], [-1.518, 2.281, -16.007], [-0.238, 6.765, -15.987], [-2.772, 5.856, -15.947], [-5.381, 4.974, -15.933], [-2.214, 8.212, -14.623], [0.296, 0.88, -14.585], [-4.763, 7.253, -14.584], [-0.746, 4.512, -14.553], [-3.454, 3.527, -14.459], [1.337, 6.664, -14.085], [2.012, 4.306, -13.814], [-3.082, 5.749, -13.529], [-5.297, 4.993, -12.892], [-0.476, 7.931, -12.356], [-3.834, 10.108, -12.34], [-5.025, 7.419, -12.281], [-1.945, 2.814, -12.116], [0.408, 3.711, -12.057], [-1.27, 5.646, -11.887], [-2.825, 8.128, -11.593], [0.521, 1.43, -11.374], [-3.4, 4.584, -11.33], [1.776, 5.5, -11.225], [-4.526, 9.299, -10.064], [-1.397, 1.935, -9.97], [0.018, 5.5, -9.692], [-1.983, 6.9, -9.671], [-5.665, 7.124, -9.618], [-3.882, 5.58, -9.309], [-1.855, 2.762, -7.771], [-3.855, 9.468, -7.75], [0.014, 4.173, -7.714], [-1.912, 8.161, -7.674], [-3.838, 4.04, -7.602], [1.879, 2.751, -7.555], [-1.925, 6.803, -5.76], [-5.792, 6.764, -5.721], [-1.899, 1.38, -5.823], [-3.839, 5.44, -5.732], [-0.009, -0.017, -5.822], [0.005, 5.478, -5.764], [-3.846, 4.08, -3.846], [-3.846, 9.519, -3.846], [0.0, 4.08, -3.846], [-1.923, 8.159, -3.846], [1.923, 2.72, -3.846], [-1.923, 2.72, -3.846], [-1.923, 6.8, -1.923], [-5.77, 6.8, -1.923], [-1.923, 1.36, -1.923], [-3.846, 5.44, -1.923], [0.0, 0.0, -1.923], [0.0, 5.44, -1.923], [-3.846, 4.08, 0.0], [-3.846, 9.519, 0.0], [0.0, 4.08, 0.0], [-1.923, 8.159, 0.0], [1.923, 2.72, 0.0], [-1.923, 2.72, 0.0], [-1.923, 6.8, 1.923], [-5.77, 6.8, 1.923], [-1.923, 1.36, 1.923], [-3.846, 5.44, 1.923], [0.0, 0.0, 1.923], [0.0, 5.44, 1.923], [-3.846, 4.08, 3.846], [-3.846, 9.519, 3.846], [0.0, 4.08, 3.846], [-1.923, 8.159, 3.846], [1.923, 2.72, 3.846], [-1.923, 2.72, 3.846], [-1.947, 6.772, 5.726], [-5.776, 6.759, 5.733], [-1.908, 1.391, 5.81], [-3.853, 5.38, 5.835], [-0.017, -0.014, 5.796], [0.007, 5.496, 5.723], [1.852, 2.721, 7.59], [-1.951, 8.122, 7.622], [0.003, 4.178, 7.624], [-3.882, 9.438, 7.692], [-1.844, 2.774, 7.75], [-3.876, 4.02, 7.831], [-2.097, 6.725, 9.466], [-6.039, 6.844, 9.496], [-0.15, 5.347, 9.683], [-4.08, 5.455, 9.722], [-1.002, 1.854, 9.8], [-3.838, 10.496, 9.798], [1.763, 5.642, 11.053], [-1.099, 3.965, 11.348], [-2.524, 7.964, 11.367], [1.975, 3.024, 11.674], [-3.435, 10.054, 12.15], [-3.955, 5.095, 12.184], [-0.338, 1.869, 12.368], [0.317, 6.895, 12.421], [-1.216, 8.448, 13.186], [-3.86, 7.319, 13.199], [-2.445, 3.635, 13.236], [0.193, 4.563, 13.266], [2.415, 5.386, 13.648], [-6.096, 6.486, 13.679], [-4.364, 5.067, 14.747], [-1.821, 5.988, 14.735], [0.727, 6.915, 14.776], [2.038, 3.25, 14.826], [-3.097, 9.522, 14.944], [-0.556, 2.417, 14.983], [-6.312, 6.408, 16.22], [2.658, 5.543, 16.226], [0.103, 4.665, 16.217], [-3.752, 7.302, 16.226], [-2.482, 3.73, 16.215], [-1.169, 8.239, 16.214], [0.74, 6.902, 17.676], [-4.392, 5.064, 17.651], [2.018, 3.259, 17.65], [-0.54, 2.359, 17.68], [-1.823, 5.98, 17.604], [-3.112, 9.598, 17.646], [2.664, 5.531, 19.054], [-2.466, 3.73, 19.053], [-3.752, 7.325, 19.064], [0.101, 4.635, 19.051], [-1.178, 8.243, 19.05], [-6.311, 6.43, 19.056], [-1.838, 5.999, 20.455], [-3.099, 9.58, 20.412], [-0.547, 2.369, 20.467], [0.743, 6.911, 20.502], [-4.393, 5.067, 20.494], [2.013, 3.253, 20.503]]}, "structure_relaxed_in_r2scan": {"lattice_angstrom": [[3.846, 5.44, 0.0], [-7.693, 5.44, 0.0], [1.588, 2.351, 37.855]], "species": ["Ir", "Ir", "Ir", "Ir", "Ir", "Ir", "Hf", "Hf", "Ir", "Hf", "Ir", "Si", "Ir", "Si", "Ir", "Si", "Si", "Si", "Ir", "Si", "Ir", "Ir", "Ir", "Si", "Ir", "Si", "Si", "Si", "Si", "Si", "Si", "Si", "Si", "Si", "Si", "Si", "Si", "Si", "Si", "Si", "Si", "Si", "Si", "Si", "Si", "Si", "Si", "Si", "Si", "Si", "Si", "Si", "Si", "Si", "Si", "Si", "Si", "Si", "Si", "Si", "Si", "Si", "Si", "Si", "Si", "Si", "Si", "Si", "Si", "Si", "Si", "Si", "Si", "Si", "Si", "Si", "Si", "Si", "Si", "Si", "Si", "Si", "Si", "Si", "Si", "Si", "Si", "Si", "Si", "Si", "Si", "Ir", "Si", "Si", "Hf", "Ir", "Si", "Ir", "Si", "Ir", "Ir", "Ir", "Ir", "Si", "Si", "Ir", "Hf", "Ir", "Ir", "Hf", "Hf", "Ir", "Ir", "Ir", "Ir", "Ir", "Ir", "Hf", "Hf", "Hf", "Ir", "Ir", "Ir", "Ir", "Ir", "Ir", "Ir", "Ir", "Ir", "Hf", "Hf", "Hf", "Ir", "Ir", "Ir"], "cartesian_positions_angstrom": [[1.097, 3.128, -15.976], [-4.068, 9.484, -15.986], [-1.446, 2.307, -16.002], [-0.181, 6.78, -15.992], [-2.73, 5.86, -15.914], [-5.331, 5.018, -15.892], [-2.127, 8.204, -14.676], [0.345, 0.88, -14.548], [-4.686, 7.292, -14.499], [-0.685, 4.547, -14.548], [-3.405, 3.548, -14.445], [1.398, 6.721, -14.112], [2.026, 4.405, -13.811], [-3.031, 5.787, -13.477], [-5.271, 4.922, -12.942], [-0.453, 7.906, -12.378], [-3.823, 10.095, -12.316], [-5.126, 7.238, -12.228], [-1.95, 2.814, -12.086], [0.421, 3.654, -12.07], [-1.23, 5.64, -11.81], [-2.919, 8.005, -11.783], [0.448, 1.38, -11.317], [-3.412, 4.562, -11.318], [1.773, 5.448, -11.193], [-4.542, 9.196, -10.074], [-1.468, 1.918, -9.946], [0.019, 5.488, -9.665], [-2.053, 6.915, -9.764], [-5.744, 7.115, -9.54], [-3.95, 5.6, -9.32], [-1.878, 2.764, -7.76], [-3.868, 9.444, -7.76], [-0.01, 4.187, -7.671], [-1.914, 8.137, -7.719], [-3.856, 4.053, -7.618], [1.843, 2.754, -7.505], [-1.933, 6.81, -5.778], [-5.803, 6.752, -5.698], [-1.896, 1.376, -5.815], [-3.846, 5.438, -5.736], [-0.01, -0.033, -5.824], [-0.002, 5.497, -5.74], [-3.846, 4.08, -3.846], [-3.846, 9.519, -3.846], [0.0, 4.08, -3.846], [-1.923, 8.159, -3.846], [1.923, 2.72, -3.846], [-1.923, 2.72, -3.846], [-1.923, 6.8, -1.923], [-5.77, 6.8, -1.923], [-1.923, 1.36, -1.923], [-3.846, 5.44, -1.923], [0.0, 0.0, -1.923], [0.0, 5.44, -1.923], [-3.846, 4.08, 0.0], [-3.846, 9.519, 0.0], [0.0, 4.08, 0.0], [-1.923, 8.159, 0.0], [1.923, 2.72, 0.0], [-1.923, 2.72, 0.0], [-1.923, 6.8, 1.923], [-5.77, 6.8, 1.923], [-1.923, 1.36, 1.923], [-3.846, 5.44, 1.923], [0.0, 0.0, 1.923], [0.0, 5.44, 1.923], [-3.846, 4.08, 3.846], [-3.846, 9.519, 3.846], [0.0, 4.08, 3.846], [-1.923, 8.159, 3.846], [1.923, 2.72, 3.846], [-1.923, 2.72, 3.846], [-1.954, 6.778, 5.73], [-5.778, 6.77, 5.742], [-1.911, 1.392, 5.795], [-3.859, 5.383, 5.834], [-0.019, -0.009, 5.789], [0.006, 5.505, 5.711], [1.85, 2.714, 7.614], [-1.968, 8.13, 7.623], [0.003, 4.179, 7.604], [-3.894, 9.466, 7.691], [-1.854, 2.779, 7.727], [-3.892, 4.032, 7.836], [-2.11, 6.725, 9.47], [-6.05, 6.904, 9.582], [-0.161, 5.334, 9.661], [-4.098, 5.448, 9.753], [-1.038, 1.872, 9.798], [-3.846, 10.52, 9.802], [1.724, 5.654, 11.031], [-1.073, 3.934, 11.346], [-2.522, 7.954, 11.374], [2.043, 3.074, 11.754], [-3.448, 10.041, 12.121], [-3.895, 5.07, 12.18], [-0.274, 1.855, 12.343], [0.31, 6.923, 12.428], [-1.218, 8.472, 13.186], [-3.817, 7.281, 13.234], [-2.41, 3.601, 13.24], [0.194, 4.577, 13.268], [2.426, 5.402, 13.652], [-6.066, 6.462, 13.654], [-4.344, 5.062, 14.788], [-1.806, 5.978, 14.741], [0.735, 6.897, 14.792], [2.055, 3.244, 14.83], [-3.078, 9.544, 14.923], [-0.531, 2.386, 14.949], [-6.299, 6.413, 16.21], [2.673, 5.523, 16.223], [0.121, 4.643, 16.183], [-3.736, 7.313, 16.188], [-2.454, 3.716, 16.2], [-1.158, 8.235, 16.217], [0.757, 6.885, 17.67], [-4.372, 5.056, 17.632], [2.03, 3.248, 17.65], [-0.534, 2.348, 17.669], [-1.807, 5.964, 17.624], [-3.093, 9.596, 17.648], [2.682, 5.511, 19.053], [-2.45, 3.715, 19.042], [-3.73, 7.329, 19.038], [0.107, 4.627, 19.047], [-1.17, 8.23, 19.036], [-6.283, 6.412, 19.058], [-1.823, 5.987, 20.457], [-3.089, 9.564, 20.422], [-0.525, 2.339, 20.466], [0.751, 6.908, 20.486], [-4.376, 5.067, 20.474], [2.021, 3.237, 20.499]]}}, {"contact_face": "(100)", "contact_strains_percent": [3.5, -2.4], "area_angstrom2": 62.8, "formula": "Hf14Ir44Si80", "electron_barrier_eV": 0.25, "hole_barrier_eV": 0.87, "interface_energy_J_per_m2": -0.16, "k_mesh": [6, 2, 1], "largest_force_eV_per_angstrom": 0.099, "relaxation_settled": true, "thickest_mixed_layer_angstrom": 0.5, "contact_atoms": 58, "contact_atoms_over_3.6_angstrom_from_the_semiconductors": 26, "structure_from_the_learned_potential": {"lattice_angstrom": [[0.0, 5.44, 0.0], [-11.539, 0.0, 0.0], [1.906, 2.729, 38.53]], "species": ["Hf", "Hf", "Hf", "Ir", "Ir", "Hf", "Ir", "Ir", "Ir", "Ir", "Ir", "Ir", "Ir", "Ir", "Ir", "Ir", "Si", "Si", "Si", "Si", "Si", "Si", "Si", "Hf", "Si", "Si", "Si", "Si", "Si", "Si", "Si", "Si", "Si", "Si", "Si", "Si", "Si", "Si", "Si", "Si", "Si", "Si", "Si", "Si", "Si", "Si", "Si", "Si", "Si", "Si", "Si", "Si", "Si", "Si", "Si", "Si", "Si", "Si", "Si", "Si", "Si", "Si", "Si", "Si", "Si", "Si", "Si", "Si", "Si", "Si", "Si", "Si", "Si", "Si", "Si", "Si", "Si", "Si", "Si", "Si", "Si", "Si", "Si", "Si", "Si", "Si", "Si", "Si", "Si", "Si", "Hf", "Si", "Si", "Si", "Si", "Si", "Si", "Si", "Ir", "Ir", "Ir", "Ir", "Ir", "Ir", "Ir", "Ir", "Ir", "Ir", "Hf", "Ir", "Ir", "Hf", "Hf", "Hf", "Ir", "Ir", "Ir", "Ir", "Ir", "Ir", "Ir", "Ir", "Hf", "Hf", "Hf", "Hf", "Ir", "Ir", "Ir", "Ir", "Ir", "Ir", "Ir", "Ir", "Ir", "Ir", "Ir", "Ir"], "cartesian_positions_angstrom": [[-9.607, 2.032, -15.407], [-0.95, 4.759, -15.393], [-6.725, 4.758, -15.395], [-3.834, 4.76, -15.321], [-6.705, 2.038, -15.319], [-3.838, 2.043, -15.364], [-0.964, 2.038, -15.318], [-9.604, 4.75, -15.296], [-2.382, 0.681, -13.265], [-5.286, 0.68, -13.267], [-5.288, 3.41, -13.261], [-2.384, 3.41, -13.262], [-11.038, 0.677, -13.25], [-8.169, 0.676, -13.25], [-11.045, 3.382, -13.222], [-8.164, 3.383, -13.226], [-3.835, 4.767, -11.922], [-0.896, 4.747, -11.865], [-6.773, 4.746, -11.864], [-1.019, 2.041, -11.869], [-6.651, 2.039, -11.87], [-9.602, 2.041, -11.854], [-9.603, 4.736, -11.806], [-3.838, 2.04, -11.391], [-0.055, 5.33, -9.654], [-9.605, 1.241, -9.641], [-7.617, 5.328, -9.654], [-3.834, 5.438, -9.615], [-1.811, 1.449, -9.568], [-5.86, 1.447, -9.568], [-9.61, 2.677, -7.739], [-11.516, 4.054, -7.696], [-7.703, 4.054, -7.696], [-3.84, 4.104, -7.67], [-1.908, 2.763, -7.65], [-5.772, 2.761, -7.65], [-1.91, 1.357, -5.763], [-9.612, 1.367, -5.778], [-5.774, 1.357, -5.763], [0.017, -0.0, -5.778], [-7.703, -0.0, -5.778], [-3.843, 0.026, -5.754], [0.0, 4.08, -3.846], [-7.693, 4.08, -3.846], [-3.846, 4.08, -3.846], [-9.616, 2.72, -3.846], [-5.77, 2.72, -3.846], [-1.923, 2.72, -3.846], [-9.616, 1.36, -1.923], [-5.77, 1.36, -1.923], [-1.923, 1.36, -1.923], [-7.693, 0.0, -1.923], [-3.846, 0.0, -1.923], [0.0, 0.0, -1.923], [-7.693, 4.08, 0.0], [-3.846, 4.08, 0.0], [0.0, 4.08, 0.0], [-5.77, 2.72, 0.0], [-1.923, 2.72, 0.0], [-9.616, 2.72, 0.0], [-5.77, 1.36, 1.923], [-1.923, 1.36, 1.923], [-9.616, 1.36, 1.923], [-3.846, 0.0, 1.923], [0.0, 0.0, 1.923], [-7.693, 0.0, 1.923], [-3.846, 4.08, 3.846], [0.0, 4.08, 3.846], [-7.693, 4.08, 3.846], [-1.923, 2.72, 3.846], [-9.616, 2.72, 3.846], [-5.77, 2.72, 3.846], [-1.927, 1.337, 5.756], [-9.607, 1.363, 5.78], [-5.786, 1.363, 5.779], [0.004, 0.005, 5.762], [-7.697, -0.003, 5.776], [-3.859, 0.004, 5.763], [-11.537, 4.042, 7.649], [-3.861, 4.042, 7.652], [-1.93, 2.699, 7.671], [-5.792, 2.749, 7.696], [-9.608, 2.749, 7.697], [-7.7, 4.124, 7.734], [-11.444, 5.356, 9.565], [-3.952, 5.358, 9.568], [-1.926, 1.366, 9.613], [-7.698, 0.114, 9.638], [-9.684, 1.472, 9.654], [-5.717, 1.471, 9.653], [-1.928, 4.764, 11.389], [-7.695, 2.069, 11.801], [-7.696, 4.76, 11.852], [-10.65, 4.759, 11.867], [-4.741, 4.758, 11.868], [-4.873, 2.055, 11.862], [-10.521, 2.054, 11.864], [-1.927, 2.035, 11.918], [-9.135, 3.418, 13.224], [-6.258, 3.419, 13.227], [-6.263, 0.685, 13.249], [-9.131, 0.684, 13.251], [-0.476, 3.389, 13.26], [-3.38, 3.388, 13.26], [-0.475, 0.68, 13.264], [-3.379, 0.68, 13.264], [-7.696, 2.048, 15.303], [-10.596, 4.759, 15.323], [-1.932, 4.758, 15.362], [-4.798, 4.76, 15.324], [-1.927, 2.038, 15.327], [-4.818, 2.042, 15.392], [-10.582, 2.042, 15.392], [-7.701, 4.767, 15.407], [-3.37, 3.403, 17.29], [-0.487, 0.679, 17.29], [-9.14, 3.402, 17.292], [-6.258, 0.685, 17.29], [-6.255, 3.403, 17.292], [-3.368, 0.681, 17.291], [-0.486, 3.404, 17.29], [-9.138, 0.686, 17.291], [-4.811, 2.046, 19.264], [-1.932, 4.766, 19.264], [-10.594, 2.046, 19.264], [-7.702, 4.765, 19.264], [-4.819, 4.764, 19.267], [-1.929, 2.044, 19.267], [-10.578, 4.764, 19.267], [-7.699, 2.044, 19.267], [-3.37, 3.408, 21.239], [-0.487, 0.685, 21.239], [-9.14, 3.402, 21.24], [-6.258, 0.686, 21.238], [-6.256, 3.403, 21.24], [-3.368, 0.686, 21.24], [-0.486, 3.409, 21.24], [-9.139, 0.687, 21.239]]}, "structure_relaxed_in_r2scan": {"lattice_angstrom": [[0.0, 5.44, 0.0], [-11.539, 0.0, 0.0], [1.908, 2.762, 38.511]], "species": ["Hf", "Hf", "Hf", "Ir", "Ir", "Hf", "Ir", "Ir", "Ir", "Ir", "Ir", "Ir", "Ir", "Ir", "Ir", "Ir", "Si", "Si", "Si", "Si", "Si", "Si", "Si", "Hf", "Si", "Si", "Si", "Si", "Si", "Si", "Si", "Si", "Si", "Si", "Si", "Si", "Si", "Si", "Si", "Si", "Si", "Si", "Si", "Si", "Si", "Si", "Si", "Si", "Si", "Si", "Si", "Si", "Si", "Si", "Si", "Si", "Si", "Si", "Si", "Si", "Si", "Si", "Si", "Si", "Si", "Si", "Si", "Si", "Si", "Si", "Si", "Si", "Si", "Si", "Si", "Si", "Si", "Si", "Si", "Si", "Si", "Si", "Si", "Si", "Si", "Si", "Si", "Si", "Si", "Si", "Hf", "Si", "Si", "Si", "Si", "Si", "Si", "Si", "Ir", "Ir", "Ir", "Ir", "Ir", "Ir", "Ir", "Ir", "Ir", "Ir", "Hf", "Ir", "Ir", "Hf", "Hf", "Hf", "Ir", "Ir", "Ir", "Ir", "Ir", "Ir", "Ir", "Ir", "Hf", "Hf", "Hf", "Hf", "Ir", "Ir", "Ir", "Ir", "Ir", "Ir", "Ir", "Ir", "Ir", "Ir", "Ir", "Ir"], "cartesian_positions_angstrom": [[-9.606, 2.012, -15.414], [-0.947, 4.731, -15.399], [-6.726, 4.731, -15.399], [-3.836, 4.736, -15.305], [-6.714, 2.015, -15.301], [-3.836, 2.021, -15.369], [-0.959, 2.015, -15.3], [-9.606, 4.729, -15.285], [-2.387, 0.657, -13.265], [-5.285, 0.657, -13.265], [-5.288, 3.392, -13.247], [-2.384, 3.392, -13.247], [-11.032, 0.646, -13.259], [-8.18, 0.646, -13.259], [-11.04, 3.341, -13.22], [-8.172, 3.341, -13.222], [-3.837, 4.75, -11.904], [-0.864, 4.729, -11.874], [-6.809, 4.728, -11.875], [-1.018, 2.01, -11.862], [-6.655, 2.01, -11.863], [-9.606, 1.994, -11.838], [-9.605, 4.682, -11.764], [-3.837, 2.012, -11.383], [-0.02, 5.311, -9.667], [-9.609, 1.238, -9.602], [-7.66, 5.31, -9.669], [-3.839, 5.432, -9.616], [-1.783, 1.431, -9.562], [-5.895, 1.429, -9.564], [-9.612, 2.699, -7.734], [-11.518, 4.066, -7.69], [-7.706, 4.066, -7.691], [-3.842, 4.108, -7.671], [-1.908, 2.767, -7.658], [-5.777, 2.766, -7.659], [-1.916, 1.365, -5.765], [-9.613, 1.376, -5.782], [-5.772, 1.366, -5.765], [0.012, 0.008, -5.78], [-7.7, 0.007, -5.78], [-3.844, 0.027, -5.754], [0.0, 4.08, -3.846], [-7.693, 4.08, -3.846], [-3.846, 4.08, -3.846], [-9.616, 2.72, -3.846], [-5.77, 2.72, -3.846], [-1.923, 2.72, -3.846], [-9.616, 1.36, -1.923], [-5.77, 1.36, -1.923], [-1.923, 1.36, -1.923], [-7.693, 0.0, -1.923], [-3.846, 0.0, -1.923], [0.0, 0.0, -1.923], [-7.693, 4.08, 0.0], [-3.846, 4.08, 0.0], [0.0, 4.08, 0.0], [-5.77, 2.72, 0.0], [-1.923, 2.72, 0.0], [-9.616, 2.72, 0.0], [-5.77, 1.36, 1.923], [-1.923, 1.36, 1.923], [-9.616, 1.36, 1.923], [-3.846, 0.0, 1.923], [0.0, 0.0, 1.923], [-7.693, 0.0, 1.923], [-3.846, 4.08, 3.846], [0.0, 4.08, 3.846], [-7.693, 4.08, 3.846], [-1.923, 2.72, 3.846], [-9.616, 2.72, 3.846], [-5.77, 2.72, 3.846], [-1.924, 1.333, 5.754], [-9.608, 1.352, 5.78], [-5.78, 1.352, 5.781], [0.003, -0.006, 5.766], [-7.694, -0.016, 5.783], [-3.852, -0.006, 5.766], [-11.531, 4.032, 7.66], [-3.86, 4.032, 7.66], [-1.926, 2.69, 7.674], [-5.79, 2.732, 7.693], [-9.602, 2.732, 7.692], [-7.696, 4.099, 7.734], [-11.41, 5.367, 9.566], [-3.984, 5.368, 9.566], [-1.928, 1.366, 9.619], [-7.698, 0.118, 9.605], [-9.646, 1.488, 9.671], [-5.749, 1.488, 9.672], [-1.928, 4.783, 11.386], [-7.697, 2.113, 11.768], [-7.697, 4.799, 11.841], [-10.649, 4.784, 11.865], [-4.746, 4.784, 11.865], [-4.901, 2.066, 11.878], [-10.494, 2.066, 11.878], [-1.928, 2.045, 11.908], [-9.132, 3.452, 13.225], [-6.263, 3.452, 13.227], [-6.271, 0.708, 13.262], [-9.124, 0.708, 13.262], [-0.475, 3.401, 13.25], [-3.38, 3.402, 13.25], [-0.479, 0.697, 13.268], [-3.377, 0.697, 13.268], [-7.698, 2.062, 15.289], [-10.59, 4.776, 15.304], [-1.928, 4.771, 15.373], [-4.805, 4.776, 15.304], [-1.928, 2.055, 15.308], [-4.818, 2.06, 15.404], [-10.578, 2.06, 15.404], [-7.698, 4.78, 15.418], [-3.369, 3.416, 17.291], [-0.49, 0.696, 17.291], [-9.138, 3.414, 17.294], [-6.254, 0.7, 17.29], [-6.258, 3.413, 17.294], [-3.367, 0.696, 17.291], [-0.488, 3.416, 17.292], [-9.143, 0.7, 17.29], [-4.81, 2.056, 19.258], [-1.928, 4.776, 19.258], [-10.585, 2.056, 19.258], [-7.698, 4.775, 19.258], [-4.81, 4.775, 19.258], [-1.928, 2.055, 19.258], [-10.585, 4.775, 19.258], [-7.698, 2.055, 19.258], [-3.367, 3.416, 21.225], [-0.488, 0.696, 21.225], [-9.143, 3.411, 21.226], [-6.258, 0.698, 21.222], [-6.254, 3.411, 21.226], [-3.369, 0.695, 21.225], [-0.49, 3.416, 21.225], [-9.139, 0.698, 21.222]]}}], "notes_on_the_results": {"notes": ["in 1 of its 2 cells the two crystals have mixed, so the interface isn't abrupt: the barrier there is that of the mixed layer found, and not of the contact's own crystal and face, and the interface energy includes the heat of that reaction, as far as this thin cell and short search let it go", "the search could add or remove atoms at the chemical potentials given, as if from a reservoir, and the interface energy includes what that gained; had the two crystals been their only source, with pure elements left over, the same cells would give −0.05 J/m², or less if those elements reacted in turn"]}, "run_times": ["structure search with the learned potential PET-MAD, 4 runs (87 to 138 atoms): 612 to 840 s each on 16 vCPUs (AMD EPYC, Intel Xeon).", "r²SCAN relaxation in our DFT code, 2 runs (135 to 138 atoms): 174 to 239 s each on 16 vCPUs (AMD EPYC, Intel Xeon).", "r²SCAN single point in our DFT code (135 atoms): 484 s on 16 vCPUs (AMD EPYC).", "r²SCAN single point in our DFT code (138 atoms): 136 s on 16 vCPUs (AMD EPYC)."]}